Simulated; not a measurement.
{"formula": "MgTaRu2", "space_group": "Fm-3m", "property": "orbital make-up of the electronic states", "method": {"name": "r²SCAN, with Löwdin's projections of the states", "program": "our DFT code", "known_error": "In our tests on 61 crystals, our DFT code and VASP agreed within 0.05 eV on a centre and 1 point on a share nine times in ten, but another choice of orbitals often changes a share by 10 to 60% of itself, and typically moves a centre by 0.1 eV, or by 0.3 for an early metal's d and 0.7 for a metal's p."}, "notes": ["Our DFT code projects the states on free atoms' orbitals, made orthogonal by Löwdin's method, and our own script averages over energy, so counts and shares are approximate.", "A shell's centre is the mean energy of the middle 80% of its filled states, over all its element's atoms, and its marks are the means around their 10% and 90% points. Its count includes its share of the bonds, so a formally empty shell has one too.", "Energies are from the Fermi level, and states are counted down to −12 eV, or −17 for Ta 5d. A shell may have gaps between its marks, so its centre is a mean and needn't be a level. Weight in a distant band can pull a mark far out, and the centre too.", "Densities of states are of both spins, and are converged to about 5%, except beside narrow peaks and in dips. Those at the Fermi level are averaged over about 0.1 eV, so beside a steep edge they take in its tail.", "The rest of the states lies in shells that aren't named, such as most elements' outer s, or in no orbital, as between the atoms. Most metals' empty p shells aren't projected on, so their neighbours' counts and shares take in part of that weight.", "These states are calculated without spin–orbit coupling, which would split Ta 5d."], "structure": {"cell": {"a": 6.22}, "sites": [["Mg", "4a", 0, 0, 0], ["Ta", "4b", 0.5, 0.5, 0.5], ["Ru", "8c", 0.25, 0.25, 0.25]], "relaxed_in": "r²SCAN", "starting_structure": "a calculated one from the Materials Project"}, "values": {"filled_shells": {"Ta 5d": {"electrons_per_atom": 3.8, "centre_eV": -2.67, "lower_mark_eV": -4.3, "upper_mark_eV": -0.8}, "Ru 4d": {"electrons_per_atom": 7.6, "centre_eV": -2.14, "lower_mark_eV": -4.0, "upper_mark_eV": -0.6}}, "states_at_the_fermi_level_per_eV_per_atom": 0.7, "mean_states_per_eV_per_atom_in_ranges_from_the_fermi_level": {"−1.5 to 0 eV": 1.24, "−0.3 to 0 eV": 0.94, "0 to 0.3 eV": 0.53, "0 to 1.5 eV": 0.19}, "shares_at_the_fermi_level_percent": {"Ru 4d": 56, "Ta 5d": 20, "the rest": 24}, "states_at_the_fermi_level_per_eV_per_atom_of_its_element": {"Ta 5d": 0.56, "Ru 4d": 0.77}}, "ground_state": {"method": "r²SCAN", "program": "our DFT code", "energy_above_hull_meV_per_atom": 11, "magnetic_order": "none"}, "notes_on_the_results": {"notes": ["Within 1.5 eV of the Fermi level the density of states, per eV and atom and averaged over about 0.1 eV, is highest (1.88) at −1.15 eV. It stays above half of that from −1.73 to −0.78 eV, which reaches beyond those 1.5 eV. Within 1.5 eV of the Fermi level it is lowest (0.010) at +1.05 eV.", "The remaining notes are on the crystal's structure and ground state.", "The crystal lies 11 meV per atom above another structure of this formula, one from OQMD in space group P4/mmm."]}, "run_times": {"this_property": ["Our DFT code, r²SCAN single point with density of states (4 atoms, 10×10×10 k-mesh, 18×18×18 k-mesh for the density of states): 13 s on 4 vCPUs (AMD EPYC)."]}}